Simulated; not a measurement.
{"formula": "TaOI2", "space_group": "C2/m", "property": "point defect", "of": {"defect": "Ta vacancy"}, "method": {"name": "r²SCAN+rVV10 supercell at one k-point, searched from several starting structures in PBEsol, corrected for its size, and set against HSE06's band edges", "program": "VASP 6.6.1, with our DFT code for the band edges and the permittivity, and pydefect 0.10.1 for the correction", "known_error": "This sort of defect wasn't checked systematically, but donors' levels deeper than 0.1 eV were 0.4 eV from measured ones on average, and anion vacancies' 0.6 eV; formation energies were 0.5 eV off for Schottky and Frenkel pairs, nearly all in halides, and a like calculation of neutral oxygen vacancies was 0.8 eV off."}, "notes": ["Charges from +3 to −3 were calculated, in a supercell of 48 atoms whose images lie 10.9 Å apart. There, at one mean-value k-point, away from Γ, VASP relaxed 24 defect structures with PBEsol, and then, with r²SCAN+rVV10, the best at each charge that the defect held. A relaxation stops, often at its first step in the second functional, once it is predicted to gain under 4 meV more in the first or 8 meV in the second, and that gain is counted. One that runs out of steps may have up to 50 meV left. The size correction (after Kumagai and Oba) uses a static permittivity of 6 to 43 by axis.", "The remaining notes are on the crystal's structure and ground state.", "The gap of a halide in r²SCAN+rVV10 is typically 25 to 35% too narrow, by our tests."], "caution": "Some of these results are doubtful; see the notes after them.", "values": {"host_band_gap_eV": 1.68, "stable_charges": [-1, -2, -3], "further_charges_may_be_stable": true, "transition_levels": [{"charges": "-1/-2", "above_valence_band_eV": 1.25, "below_conduction_band_eV": 0.42}, {"charges": "-2/-3", "above_valence_band_eV": 1.31, "below_conduction_band_eV": 0.37}], "formation_energy_with_fermi_level_at_valence_band_top_eV": {"-1": 5.43, "-2": 6.69, "-3": 8.0}, "formation_energy_with_fermi_level_in_mid_gap_eV": 4.6, "growth_for_these_energies": {"chemical_potentials_from_elements_at_0_K_eV": {"Ta": -0.24}, "in_equilibrium_with": ["solid Ta₃I₇ from the Materials Project", "solid Ta₂O₅ (structure by analogy)"]}, "unpaired_electrons": {"-1": 0, "-2": 1, "-3": 0}}, "structure": {"cell": {"a": 15.443, "b": 3.864, "c": 7.461, "beta": 105.29}, "sites": [["Ta", "4i", 0.0004, 0, 0.2945], ["O", "4i", 0.5007, 0, 0.2874], ["I", "4i", 0.1263, 0, 0.0679], ["I", "4i", 0.1547, 0, 0.5863]], "relaxed_in": "r²SCAN+rVV10", "starting_structure": "a measured one from the Crystallography Open Database"}, "ground_state": {"method": "r²SCAN+rVV10", "program": "our DFT code", "energy_above_hull_meV_per_atom": 0, "magnetic_order": "none"}, "notes_on_the_results": {"notes": ["Aligned by the mean electrostatic potential, HSE06's valence-band top lies 0.36 eV below r²SCAN+rVV10's, and its conduction-band bottom 0.20 eV above r²SCAN+rVV10's, whose gap is 1.12 eV with the supercell's settings. These values leave out spin–orbit coupling, which narrows the ground state's gap by 0.04 eV. Unless it is said below, a deep level stays put while those edges move, so its depth changes by that edge's shift.", "At a charge of +1, one O atom nearby moves 1.8 Å away from the site, and then has 2 Ta at 1.83 to 2.00 Å. At a charge of +3, one O atom nearby moves 1.8 Å away from the site, and then has 2 Ta at 1.83 to 1.99 Å. At a charge of −1, one Ta atom nearby moves 1.9 Å, to lie between two empty sites, and then has 2 O at 1.81 to 1.85 Å. At a charge of −2, with one unpaired electron and 81% of the atoms' spin on two Ta, one Ta atom nearby moves 1.9 Å, to lie between two empty sites, and then has 2 O at 1.81 to 1.85 Å. At a charge of −3, one Ta atom nearby moves 2.0 Å, to lie between two empty sites, and then has 2 O at 1.81 to 1.86 Å.", "By these energies the crystal can't form from I₂ and O₂ at 1000 K and 1 bar (−1.06 eV for I and −1.10 eV for O), so the growth that needs the least of those gases is taken, whether or not it is the best.", "The following capture's numbers are only for information, and aren't settled, since the energy of one of its two charges isn't. At a charge of +3 the defect can capture an electron from the conduction-band bottom, which frees 0.93 eV. The atoms then move, by 4.9 amu^½ Å in mass-weighted distance, and give 0.24 eV to phonons, so the emission peaks at 0.69 eV. Of that relaxation, 0.02 eV is the correction for the cell's size, mostly for the ions' polarisation beyond it. The motion and its forces are only those within the cell. By the forces that set off that motion, the phonons' mean energy is 21 meV, and so the Huang–Rhys factor is 12. That makes the band 0.17 eV wide at half its height in the cold, and 0.27 eV at 300 K. The two states' parabolas cross 0.49 eV up, which is the classical barrier to capture without light. Any error in HSE06's gap passes into these energies. This capture is at the level (+3/+2), 0.74 eV above the valence-band top and 0.93 eV below the conduction-band bottom. That isn't among the levels above, since the state at a charge of +2 misses being stable by 0.24 eV where it comes nearest. In that state, with one unpaired electron and 74% of the atoms' spin on two Ta, one O atom nearby moves 1.8 Å away from the site, and then has 2 Ta at 1.83 to 2.00 Å.", "At a charge of +3, but for the move of the valence-band top to HSE06's, holes are bound hardly more deeply than in the perfect crystal, if at all, and may lie on the host. So that charge isn't counted. At a charge of +1, but for the move of the valence-band top to HSE06's, holes are bound hardly more deeply than in the perfect crystal, if at all, and may lie on the host. So that charge isn't counted. Two or more of the vacancy's holes can bond the anions around it in many ways, and the search began from few of those. In our tests on cations' vacancies a wider one lowered some states by over 1 eV, and changed the stable charges of 25 of 38, mostly by adding a positive one low in the gap. So at the charges that hold that many holes the energy may be too high, and a stable charge or a level may be missing or wrong. Whether a charge more positive than −1 is stable isn't known, since that turns on an energy that this method can't give.", "These numbers aren't settled, and are only for information. With the Fermi level at the valence-band top, the formation energy came out at 3.09 eV at a charge of +3, 3.84 eV at +2, 4.11 eV at +1 and 4.79 eV at 0. Counted from the valence-band top, the runs put the level (+3/+1) at 0.51 eV and the level (+1/−1) at 0.66 eV.", "The charge −2 is stable by only 0.03 eV, which is within this method's error, so it may not be stable at all. Only the nearest neighbours are listed, so longer bonds may be left out."]}, "run_times": {"this_property": ["Our DFT code, r²SCAN single point (8 atoms, 48 k-points): 9 s on 4 vCPUs (Intel Xeon Platinum 8375C).", "Our DFT code, r²SCAN single point (8 atoms, 200 k-points): 3 s on one H100 GPU.", "Our DFT code, r²SCAN single point with band energies, 4 runs (8 atoms): from 5 s (48 k-points, bands at 10 k-points) to 16 s (48 k-points, bands at 109 k-points) on 4 vCPUs, summing to 38 s.", "Our DFT code, HSE06 single point with band energies (8 atoms, 80 k-points, bands at 4 k-points): 2.5 min on 16 vCPUs (AMD EPYC).", "Our DFT code, r²SCAN DFPT Γ-point phonons, permittivity and Born charges with their ground state (8 atoms, 120 k-points, further k-points of its own for the field's response): 5 s on one H100 GPU.", "pydefect, finite-size charge corrections, 44 runs: 2 to 3 s each on 4 vCPUs, summing to 92 s.", "Its runs, timed or not, include those on the perfect crystal, and any on an element, but not those behind its hull of competing phases."]}}